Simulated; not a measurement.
{"formula": "CaZn2Ge2", "space_group": "I4/mmm", "property": "plasma frequency and Fermi velocity", "method": {"name": "r²SCAN", "program": "The DFT code and BoltzTraP2 26.3.1", "known_error": "In our tests on 28 metals, its plasma frequencies missed the measured ones by 13% in the median and were mostly too high, most of all in the magnets Fe and FeSn, at 1.7 and 2.6 times the measured."}, "notes": ["BoltzTraP2 interpolated the bands from 1237 irreducible k-points. The sums over the Fermi surface are at 300 K, without spin–orbit coupling. The plasma frequency is Drude's, unscreened. All electrons are taken to have one mean free path λ, which isn't calculated. Correlations that make electrons heavier are left out.", "The remaining notes are on the crystal's structure and ground state.", "A real form can lie above another if it is made at high pressure or temperature. DFT can also misrank two forms, as r²SCAN puts rutile above anatase, and hcp Co above bcc."], "caution": "Some of these results are doubtful; see the notes after them.", "values": {"plasma_frequency_eV": 3.96, "rms_fermi_velocity_1e5_m_per_s": 7.3, "resistivity_times_mean_free_path_1e-16_ohm_m2": 24.7, "lowest_plasma_frequency_eV": 3.47, "highest_plasma_frequency_eV": 4.19, "resistivity_times_mean_free_path_along_best_axis_1e-16_ohm_m2": 23.3, "resistivity_times_mean_free_path_along_worst_axis_1e-16_ohm_m2": 28.0}, "structure": {"cell": {"a": 4.257, "c": 10.584}, "sites": [["Ca", "2a", 0, 0, 0], ["Zn", "4d", 0, 0.5, 0.25], ["Ge", "4e", 0, 0, 0.3827]], "relaxed_in": "r²SCAN", "starting_structure": "a measured one from the Crystallography Open Database"}, "ground_state": {"method": "r²SCAN", "program": "dft", "energy_above_hull_meV_per_atom": 23, "magnetic_order": "none"}, "notes_on_the_results": {"notes": ["The plasma frequency is 4.19 eV in the ab plane and 3.47 along c, with a root mean square of 3.96.", "The resistivity times λ is 23.3 × 10⁻¹⁶ Ω m² in the ab plane and 28.0 along c, with a harmonic mean of 24.7.", "These figures aren't quite converged: between the two densest k-meshes that were used, the lowest, the middle and the highest plasma frequency differ by 0.10, 0.17 and 0.17 eV, and their root mean square by 4%.", "The remaining notes are on the crystal's structure and ground state.", "Another structure of this formula, one from Alexandria in space group P4/nmm, lies 6 meV per atom below the crystal."]}, "run_times": {"this_property": ["r²SCAN single point with band energies, 6 runs (5 atoms, 512 k-points): from 8 s (bands at 187 k-points) to 13 s (bands at 89 k-points) on 4 vCPUs, summing to 64 s.", "r²SCAN single point with band energies (5 atoms, 512 k-points, bands at 1,237 k-points): 12 s on 16 vCPUs (AMD EPYC).", "BoltzTraP2, band interpolation and Boltzmann transport, 4 runs (5 atoms, 4 bands): from 8 s (89 irreducible k-points) to 15 s (1,237 irreducible k-points) on 4 vCPUs (Intel Xeon), summing to 40 s.", "Together these used 10 vCPU-minutes."]}}